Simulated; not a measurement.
{"formula": "CaZrTi2O7", "space_group": "P-1", "property": "refractive index and optical absorption", "method": {"name": "r²SCAN by independent particles, moved to HSE06's gap, without excitons, local fields, phonons or spin–orbit coupling", "program": "dft", "known_error": "In our tests on 54 crystals with direct gaps over 1.2 eV, it missed the refractive index measured below the gap by 3% on average, while Abbe numbers were about a quarter too high, and absorption near the edge was often only half the measured."}, "notes": ["The onsets share the error of HSE06's gap. In our tests on 35 oxides of early transition metals to which it gave over 4 eV, HSE06's gap was always wider than the measured one, mostly an edge of absorption, by 1.0 eV on average.", "Coordinates of k are in the reciprocal axes of the conventional cell.", "The remaining notes are on the crystal's structure and ground state.", "In a wide-gap oxide of Ti, V, Nb, Ta, Mo or W, the gap in r²SCAN is typically 0 to 15% below the measured edge of absorption, by our tests."], "structure": {"cell": {"a": 7.208, "b": 7.234, "c": 11.358, "alpha": 81.01, "beta": 80.86, "gamma": 60.6}, "sites": [["Ca", "2i", -0.0001, 0.2545, 0.4901], ["Ca", "2i", 0.2524, -0.0005, 0.9997], ["Zr", "2i", 0.2555, 0.4982, 0.9751], ["Zr", "2i", 0.4981, 0.2566, 0.4733], ["Ti", "2i", 0.0828, 0.9789, 0.753], ["Ti", "2i", 0.1275, 0.3758, 0.7458], ["Ti", "2i", 0.3575, 0.1349, 0.2479], ["Ti", "2i", 0.3736, 0.6297, 0.2516], ["O", "2i", 0.0395, 0.3806, 0.9174], ["O", "2i", 0.0672, 0.7218, 0.2857], ["O", "2i", 0.0778, 0.3386, 0.2821], ["O", "2i", 0.1098, 0.8281, 0.9014], ["O", "2i", 0.1628, 0.894, 0.6037], ["O", "2i", 0.21, 0.3766, 0.5709], ["O", "2i", 0.2447, 0.9454, 0.222], ["O", "2i", 0.2986, 0.0561, 0.7778], ["O", "2i", 0.3396, 0.4256, 0.7915], ["O", "2i", 0.3778, 0.6183, 0.0824], ["O", "2i", 0.3803, 0.2037, 0.0737], ["O", "2i", 0.3791, 0.6245, 0.4206], ["O", "2i", 0.3827, 0.0356, 0.4158], ["O", "2i", 0.4441, 0.3357, 0.2905]], "relaxed_in": "r²SCAN", "starting_structure": "a calculated one from the Materials Project"}, "values": {"refractive_index_at_long_wavelengths": 2.16, "electronic_permittivity": 4.68, "refractive_index_at_589_nm": 2.23, "refractive_index_at_589_nm_by_polarisation": {"at 22° from a": 2.19, "at 52° from b": 2.21, "at 15° from c": 2.28}, "birefringence_at_long_wavelengths": 0.086, "birefringence_at_589_nm": 0.093, "abbe_number": 26, "onset_of_direct_absorption_at_1_per_μm_eV": 4.7, "onset_above_band_gap_eV": 0.06, "onset_of_direct_absorption_at_10_per_μm_eV": 4.97, "direct_absorption_at_589_nm_per_μm": 0, "efficiency_of_an_ideal_solar_cell_0.5_μm_thick_by_direct_absorption_percent": 0.0}, "ground_state": {"method": "r²SCAN", "program": "dft", "energy_above_hull_meV_per_atom": 0, "magnetic_order": "none"}, "notes_on_the_results": {"notes": ["Every transition is moved up by 1.22 eV, which makes the least direct gap 4.70 eV, as in HSE06. The band gap in HSE06 is 4.64 eV, and without phonons nothing is absorbed between the two.", "The transition across r²SCAN's least direct gap, at the zone-boundary point k = (0.5, 0, 0), is weak: its Kane energy 2|p|²/m is 0.18 eV, as a mean over polarisations. That is summed over the 2 transitions within about 0.03 eV of the lowest. The first transition at that point whose mean Kane energy is 1 eV or more lies 0.59 eV higher.", "Some polarisation reaches 1 per μm at 4.70 eV, and at 4.82 eV all of them do, a spread of 0.12 eV. The first polarisation lies nearly perpendicular to the bc plane and the last nearly perpendicular to the ab plane, 90° apart.", "Up to 12 eV, the mean ε₂, smoothed by 0.1 eV, has peaks of 6.5 at 5.6 eV and 5.5 at 8.4 eV."]}, "run_times": {"this_property": ["HSE06 single point with band energies (44 atoms, 12 k-points, bands at 8 k-points): 57 s on 16 vCPUs (AMD EPYC).", "r²SCAN single point with independent-particle optics (44 atoms, 40 k-points, 372 bands, k·p interpolation between the k-points): 1.7 min on 16 vCPUs (AMD EPYC).", "r²SCAN single point with independent-particle optics (44 atoms, 40 k-points, 1 k-point for the optics, 145 empty bands): 41 s on 16 vCPUs (AMD EPYC).", "Together these used 54 vCPU-minutes."]}}